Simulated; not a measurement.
{"formula": "Ti2Se", "space_group": "C2/m", "property": "electric field gradients and quadrupole couplings", "method": {"name": "r²SCAN", "program": "dft", "known_error": "In our tests on 74 crystals, none a known magnet or with a U, 83 quadrupole couplings lay typically 10% from the measured ones, but small ones can be far off, and in four salts with nearly degenerate d orbitals Fe's Mössbauer splittings were mostly 1.6 to 3 times too large."}, "notes": ["The gradients are for atoms at rest. Vzz is the tensor's principal value of largest size. A coupling is the size of eQVzz/h, for the isotope's tabulated quadrupole moment Q (Stone, IAEA, INDC(NDS)-0833, 2021). A site's number counts its element's sites in the structure's order.", "The gradients are those of the magnetic state, whose order, uneven filling of the orbitals or slight distortion can give a site a gradient or an asymmetry that the structure's symmetry forbids. Where it makes a site's atoms differ, the largest is given. An NQR line leaves out the hyperfine field of that order, which would split it.", "The remaining notes are on the crystal's structure and ground state.", "r²SCAN can give a metal moments that are too large, or that the real one lacks, and can choose the wrong order."], "caution": "Some of these results are doubtful; see the notes after them.", "values": {"sites": {"Ti1": {"Vzz_1e21_V_per_m2": -1.9, "asymmetry": 0.75, "Vzz_axis": "at 75° to its shortest bond (to Se)", "isotope": "49Ti", "quadrupole_coupling_size_MHz": 11.3, "highest_NQR_line_MHz": 2.28}, "Ti2": {"Vzz_1e21_V_per_m2": -3.15, "asymmetry": 0.16, "Vzz_axis": "along c", "isotope": "49Ti", "quadrupole_coupling_size_MHz": 18.8, "highest_NQR_line_MHz": 4.02}, "Ti3": {"Vzz_1e21_V_per_m2": -1.95, "asymmetry": 0.44, "Vzz_axis": "at 89° to its shortest bond (to Se)", "isotope": "49Ti", "quadrupole_coupling_size_MHz": 11.7, "highest_NQR_line_MHz": 2.45}, "Ti4": {"Vzz_1e21_V_per_m2": -1.02, "asymmetry": 0.13, "Vzz_axis": "at 47° to its shortest bond (to Se)", "isotope": "49Ti", "quadrupole_coupling_size_MHz": 6.07, "highest_NQR_line_MHz": 1.3}, "Se1": {"Vzz_1e21_V_per_m2": 2.3, "asymmetry": 0.57}, "Se2": {"Vzz_1e21_V_per_m2": 4.55, "asymmetry": 0.43}}}, "structure": {"cell": {"a": 13.922, "b": 3.445, "c": 9.168, "beta": 90.38}, "sites": [["Ti", "4i", 0.0812, 0, 0.4128], ["Ti", "4i", 0.2101, 0, 0.1226], ["Ti", "4i", 0.2632, 0, 0.6159], ["Ti", "4i", 0.404, 0, 0.3471], ["Se", "4i", 0.1519, 0, 0.8558], ["Se", "4i", 0.421, 0, 0.7987]], "relaxed_in": "r²SCAN", "starting_structure": "a calculated one from the Alexandria database"}, "ground_state": {"method": "r²SCAN", "program": "dft", "energy_above_hull_meV_per_atom": 31, "magnetic_order": "antiferromagnetic", "kind_of_order_is_decided_in_this_method": false}, "notes_on_the_results": {"notes": ["At Se1 and Se2, a coarser mesh of k-points may change the gradient by up to a quarter, or by 0.04 × 10²¹ V/m² where it is small.", "The remaining notes are on the crystal's structure and ground state.", "The crystal lies 31 meV per atom above another structure of this formula, a measured one (COD 8103791) in space group Pnnm.", "The magnetic order is undecided, since the lowest states are too close to rank with confidence.", "In its magnetic order, a distortion strains the crystal by up to 0.3% and shifts atoms by up to 0.02 Å, which is averaged out in the structure that is given."]}, "run_times": {"this_property": ["r²SCAN single point with electric field gradients, 2 runs (24 atoms, spin-polarised): 3.6 min (245 k-points) and 16 min (486 k-points) on 16 vCPUs (AMD EPYC)."]}}